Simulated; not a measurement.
{"formula": "Y3ScO6", "space_group": "Ia-3", "property": "point defect", "of": {"defect": "Zr on Sc's site"}, "method": {"name": "r²SCAN supercell at one k-point, searched from several starting structures in PBEsol, corrected for its size, and set against HSE06's band edges", "program": "VASP 6.6.1, with our DFT code for the band edges and the permittivity, and pydefect 0.10.1 for the correction", "known_error": "Twenty donors' levels were 0.15 eV from measured ones on average, but the seven deeper than 0.1 eV were 0.4 off and the worst 1.4; formation energies were 0.5 eV off for Schottky and Frenkel pairs, nearly all in halides, and a like calculation of neutral oxygen vacancies was 0.8 eV off."}, "notes": ["Charges from +1 to −1 were calculated, in a supercell of 80 atoms whose images lie 10.4 Å apart. There, at one mean-value k-point, away from Γ, VASP relaxed eleven defect structures with PBEsol, and then, with r²SCAN, the best at each charge that the defect held. A relaxation stops, often at its first step in the second functional, once it is predicted to gain under 4 meV more in the first or 8 meV in the second, and that gain is counted. One that runs out of steps may have up to 50 meV left. The size correction (after Kumagai and Oba) uses a static permittivity of 14.5.", "Where Zr has a partly filled d or f shell, its levels are less sure, since r²SCAN misplaces such a shell.", "The remaining notes are on the crystal's structure and ground state.", "The gap in r²SCAN is typically 20 to 30% too narrow, by our tests."], "caution": "Some of these results are doubtful; see the notes after them.", "structure": {"cell": {"a": 10.421}, "sites": [["Y", "24d", 0.2856, 0, 0.25], ["Sc", "8a", 0, 0, 0], ["O", "48e", 0.0921, 0.1357, 0.6277]], "relaxed_in": "r²SCAN", "starting_structure": "an ordered model of a disordered alloy, made by putting other elements into a structure from the Materials Project or the Crystallography Open Database and relaxing it with the learned potential PET-OMat"}, "values": {"host_band_gap_eV": 5.37, "stable_charges": [1, 0], "further_charges_may_be_stable": true, "transition_levels": [{"charges": "+1/0", "above_valence_band_eV": 4.51, "below_conduction_band_eV": 0.86, "kind": "electron localised at the defect"}], "formation_energy_with_fermi_level_at_valence_band_top_eV": {"+1": -4.39, "0": 0.12, "-1": 5.51}, "formation_energy_with_fermi_level_in_mid_gap_eV": -1.7, "growth_for_these_energies": {"favours_the_defect": "most", "chemical_potentials_from_elements_at_0_K_eV": {"Zr": -0.18, "Sc": -1.2}, "in_equilibrium_with": ["the phases into which the crystal would decompose, in its place", "solid Sc₂O₃ from the Materials Project", "solid Y₂O₃ from the Materials Project", "solid ZrO (structure by analogy)", "solid Y₄Zr₃O₁₂ from the Materials Project"]}, "unpaired_electrons": {"+1": 0, "0": 1}, "capture_of_a_carrier": {"charge_before": 0, "captures": "hole", "zero_phonon_line_eV": 4.51, "relaxation_energy_eV": 0.96, "mean_phonon_energy_meV": 64, "huang_rhys_factor": 15.0, "classical_barrier_to_nonradiative_capture_eV": 3.26, "emission_peak_if_radiative_eV": 3.55, "emission_width_at_300_K_eV": 0.64}}, "ground_state": {"method": "r²SCAN", "program": "our DFT code", "energy_above_hull_meV_per_atom": 29, "magnetic_order": "none"}, "notes_on_the_results": {"notes": ["Aligned by the mean electrostatic potential, HSE06's valence-band top lies 0.73 eV below r²SCAN's, and its conduction-band bottom 0.30 eV above r²SCAN's, whose gap is 4.34 eV with the supercell's settings. Unless it is said below, a deep level stays put while those edges move, so its depth changes by that edge's shift.", "At the level (+1/0) the electron is localised on a single Zr (one with 6 O neighbours). Its energy is taken from the orbital that it fills, in the distorted cell with that orbital empty, since r²SCAN would spread it out, and moves with the conduction-band bottom from r²SCAN to HSE06. It isn't known whether the defect can turn negative, since no starting structure put a second electron into the first one's distortion.", "At a charge of +1, it has 6 O at 2.13 Å, where Sc had 6 O at 2.17 Å. At a charge of 0 the defect has the localised electron. 71% of its orbital is on one Zr. The Zr's 6 bonds to O, of 2.13 Å, lengthen by 0.08 Å.", "These energies put the crystal 24 meV per atom above its competing phases of other formulas, which is within the functional's error, so it is taken as level with them, which narrows the chemical potentials' range or fixes them.", "At a charge of 0 the defect can capture a hole from the valence-band top, which frees 4.51 eV. The atoms then move, by 1.6 amu^½ Å in mass-weighted distance, and give 0.96 eV to phonons, so the emission peaks at 3.55 eV. Of that relaxation, 0.34 eV is the correction for the cell's size, mostly for the ions' polarisation beyond it. The motion and its forces are only those within the cell. By the forces that set off that motion, the phonons' mean energy is 64 meV, and so the Huang–Rhys factor is 15. That makes the band 0.59 eV wide at half its height in the cold, and 0.64 eV at 300 K. The two states' parabolas cross 3.3 eV up, which is the classical barrier to capture without light. Any error in HSE06's gap passes into these energies. Stiff modes rule the phonons' mean energy, so the Huang–Rhys factor is a lower bound. This isn't the light of a transition within Zr's own d or f shells, which wasn't calculated. The hole is taken from its band's edge, though by this method it first traps itself in this crystal, by 0.50 eV, which would lower the zero-phonon line by as much. In our tests in GaN, this method's emission peaks were 0.15 to 0.9 eV too low.", "Whether the perfect crystal traps an electron as deeply isn't known.", "O₂ is taken as no richer than at 1000 K and 1 bar, and all else is at 0 K. With the Fermi level less than 4.39 eV above the valence-band top its energy is below zero, so it would form until it had pushed the Fermi level back.", "Only the nearest neighbours are listed, so longer bonds may be left out. HSE06 often makes so wide a gap too narrow, by a few tenths of an eV or, in the widest, by over 2 eV, so levels may lie further from one edge or both than is given, and one just inside the true gap may be missed. The edges' error also passes into the formation energies of charged states, and of those with a shallow or localised carrier.", "The remaining notes are on the crystal's structure and ground state.", "The crystal lies 29 meV per atom above another structure of this formula, one built by analogy with a form of Ho₃ScO₆, in space group R-3."]}, "run_times": {"this_property": ["Our DFT code, r²SCAN single point (40 atoms, 3×3×3 k-mesh): 14 s on 4 vCPUs (Intel Xeon).", "Our DFT code, HSE06 single point with band energies (40 atoms, 2×2×2 k-mesh, bands at 1 k-point): 62 s on 16 vCPUs (AMD EPYC).", "Our DFT code, r²SCAN single point with band energies (40 atoms, 32 k-points, bands at 4 k-points): 19 s on 4 vCPUs (Intel Xeon).", "Our DFT code, r²SCAN DFPT Γ-point phonons, permittivity and Born charges with their ground state (40 atoms, 3×3×3 k-mesh, further k-points of its own for the field's response): 97 s on 16 vCPUs (AMD EPYC).", "pydefect, finite-size charge corrections, 18 runs: 2 to 4 s each on 4 vCPUs (Intel Xeon), summing to 40 s.", "Its runs, timed or not, include those on the perfect crystal, and any on an element, but not those behind its hull of competing phases."]}}